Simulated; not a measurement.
{"material": "β-Al₀.₂₅Ga₁.₇₅O₃/β-Al₀.₇₅In₀.₂₅GaO₃ on β-Al₀.₂₅Ga₁.₇₅O₃(001)", "family": "junctions of β-Ga₂O₃'s alloys", "design": {"substrate": "beta-Al0.25Ga1.75O3", "face": "001", "first": "beta-Al0.25Ga1.75O3", "second": "beta-Al0.75In0.25GaO3"}, "junction": "β-Al₀.₂₅Ga₁.₇₅O₃/β-Al₀.₇₅In₀.₂₅GaO₃ on β-Al₀.₂₅Ga₁.₇₅O₃(001)", "structure": "β-gallia", "substrate": "β-Al₀.₂₅Ga₁.₇₅O₃", "face": "(001)", "method": {"program": "dft", "version": "0.2.0 for most permittivities and relaxations of superlattices", "settings": "PAW at 520 eV. Each layer is relaxed in r²SCAN as a strained bulk crystal. Its band edges are those of a dielectric-dependent hybrid, which is PBE0 with its share of exact exchange set once to the inverse of the layer's electronic permittivity in r²SCAN. r²SCAN adds the shifts from a finer k-mesh and from spin–orbit coupling. The potentials at the atoms of an r²SCAN superlattice line up the two layers, whose middles are held while the interfaces relax, and the barriers are the mean of its two interfaces'."}, "check_against_measurements": {"summary": "The barrier for electrons was compared with 10 measured junctions of β-(Al,Ga)₂O₃ on β-Ga₂O₃ (Bhuiyan et al., 2020, 2021 and 2023; Wakabayashi et al., 2018), each a valence offset from photoemission plus measured gaps, with up to 52% Al, which was rounded to eighths. Its mean error was 0.07 eV in a value and 0.12 eV in a change between two junctions, but nine of the ten come from one laboratory and are uncertain by 0.15 to 0.2 eV, and four are on (100), which isn't offered here since its calculated value depends by up to 0.2 eV on where the alloy's cell is cut. The barrier for holes, on which the type of alignment rests, failed its check, and the face's effect, alloys with In or more Al, other substrates and the gaps are unchecked.", "properties": {"barrier for electrons": {"bar": "met", "least_change_taken_as_resolved": "0.2 eV"}}, "failed": {"barrier for holes": "an error in a change of 0.133 eV, against a bar of 0.06 and 0.125 for predicting no change"}}, "warnings": "An alloy is one small ordered cell, the interfaces are undoped, and the atoms don't vibrate. Whether a layer could be grown, or would relax its strain, separate or take another structure, is untested.", "definitions": "The barrier for electrons is the second layer's conduction edge less the first's, and that for holes is the first's valence edge less the second's. Of the four methods, the last is the result, and the only one that the check against measurements speaks of. The substrate only sets the lattice in the plane. Strain is positive under tension, against a lattice that in an alloy is interpolated linearly between calculated ones.", "barriers_from_the_first_layer_into_the_second_eV": {"r²SCAN": {"electrons": 0.193, "holes": -0.046}, "HSE06": {"electrons": 0.152, "holes": -0.039}, "dielectric-dependent hybrid": {"electrons": 0.2, "holes": 0.048}, "that hybrid with spin–orbit coupling": {"electrons": 0.201, "holes": 0.049}}, "calculated_alignment": "between straddling and staggered, as one barrier is under 0.1 eV", "layers": [{"material": "β-Al₀.₂₅Ga₁.₇₅O₃", "is_an_ordered_model_of_an_alloy": true, "strains_along_the_cell_vectors_in_the_plane_percent": [0.0, 0.0], "principal_strains_in_the_plane_percent": [0.0, 0.0], "strain_along_the_growth_percent": -0.02, "mean_bonds_A": {"Al–O": 1.944, "Ga–O": 1.994, "Ga–O in tetrahedra": 1.844}, "electronic_permittivity_r2scan": 3.66, "share_of_exact_exchange": 0.273, "orbitals_of_the_edges_r2scan": {"valence": {"O 2p": 0.985, "Ga 4p": 0.006, "Ga 3d": 0.006}, "conduction": {"O 2s": 0.314, "O 2p": 0.026, "Al 3s": 0.04, "Ga 4s": 0.607, "Ga 4p": 0.013}}, "gap_eV": {"r²SCAN": 3.199, "HSE06": 4.338, "dielectric-dependent hybrid": 5.296, "that hybrid with spin–orbit coupling": 5.297}, "structure_before_relaxing_A": {"symbols": ["O", "O", "O", "O", "O", "O", "O", "O", "O", "O", "O", "O", "Al", "Ga", "Ga", "Ga", "Ga", "Ga", "Ga", "Ga"], "cell": [[12.198, 0.0, 0.0], [0.0, 3.023, 0.0], [-1.383838, 0.0, 5.617047]], "positions": [[1.860448, 0.0, 0.617875], [7.959448, 1.5115, 0.617875], [5.694562, 0.0, 1.443581], [11.793562, 1.5115, 1.443581], [9.483009, 0.0, 2.45465], [3.384009, 1.5115, 2.45465], [1.331153, 0.0, 3.162398], [7.430153, 1.5115, 3.162398], [5.1196, 0.0, 4.173466], [-0.9794, 1.5115, 4.173466], [8.953714, 0.0, 4.999172], [2.854714, 1.5115, 4.999172], [7.616155, 0.0, 1.763753], [1.517155, 1.5115, 1.763753], [3.198007, 0.0, 3.853294], [9.297007, 1.5115, 3.853294], [10.816493, 0.0, 1.151495], [4.717493, 1.5115, 1.151495], [-0.002331, 0.0, 4.465552], [6.096669, 1.5115, 4.465552]]}, "structure_after_relaxing_A": {"symbols": ["O", "O", "O", "O", "O", "O", "O", "O", "O", "O", "O", "O", "Al", "Ga", "Ga", "Ga", "Ga", "Ga", "Ga", "Ga"], "cell": [[12.198, 0.0, 0.0], [0.0, 3.023, 0.0], [-1.392654, 0.0, 5.615972]], "positions": [[1.8468, -0.0, 0.60522], [7.918745, 1.5115, 0.66678], [5.764301, 0.0, 1.457642], [11.782381, 1.5115, 1.432715], [9.418602, -0.0, 2.414952], [3.397301, 1.5115, 2.453494], [1.335237, 0.0, 3.164698], [7.413583, 1.5115, 3.123184], [5.131485, 0.0, 4.188862], [-1.013173, 1.5115, 4.158635], [8.913346, -0.0, 4.986986], [2.871451, 1.5115, 5.023259], [7.596848, -0.0, 1.773062], [1.50402, 1.5115, 1.763857], [3.229262, 0.0, 3.862202], [9.281853, 1.5115, 3.82525], [10.782343, -0.0, 1.141464], [4.758623, 1.5115, 1.17413], [-0.010473, -0.0, 4.452689], [6.130927, 1.5115, 4.490641]]}}, {"material": "β-Al₀.₇₅In₀.₂₅GaO₃", "is_an_ordered_model_of_an_alloy": true, "strains_along_the_cell_vectors_in_the_plane_percent": [-0.57, -0.46], "principal_strains_in_the_plane_percent": [-0.57, -0.46], "strain_along_the_growth_percent": 0.51, "mean_bonds_A": {"In–O": 2.131, "Al–O": 1.947, "Ga–O in tetrahedra": 1.845}, "electronic_permittivity_r2scan": 3.49, "share_of_exact_exchange": 0.286, "orbitals_of_the_edges_r2scan": {"valence": {"O 2p": 0.981, "Ga 3d": 0.009}, "conduction": {"O 2s": 0.293, "O 2p": 0.072, "In 5s": 0.154, "Al 3s": 0.122, "Ga 4s": 0.343, "Ga 4p": 0.01}}, "gap_eV": {"r²SCAN": 3.346, "HSE06": 4.451, "dielectric-dependent hybrid": 5.545, "that hybrid with spin–orbit coupling": 5.546}, "structure_before_relaxing_A": {"symbols": ["O", "O", "O", "O", "O", "O", "O", "O", "O", "O", "O", "O", "In", "Al", "Al", "Al", "Ga", "Ga", "Ga", "Ga"], "cell": [[12.198, 0.0, 0.0], [0.0, 3.023, 0.0], [-1.347272, 0.0, 5.64957]], "positions": [[1.86447, 0.0, 0.621453], [7.96347, 1.5115, 0.621453], [5.703959, 0.0, 1.45194], [11.802959, 1.5115, 1.45194], [9.498988, 0.0, 2.468862], [3.399988, 1.5115, 2.468862], [1.35174, 0.0, 3.180708], [7.45074, 1.5115, 3.180708], [5.146769, 0.0, 4.197631], [-0.952231, 1.5115, 4.197631], [8.986258, 0.0, 5.028117], [2.887258, 1.5115, 5.028117], [7.627637, 0.0, 1.773965], [1.528637, 1.5115, 1.773965], [3.223091, 0.0, 3.875605], [9.322091, 1.5115, 3.875605], [10.823989, 0.0, 1.158162], [4.724989, 1.5115, 1.158162], [0.026739, 0.0, 4.491408], [6.125739, 1.5115, 4.491408]]}, "structure_after_relaxing_A": {"symbols": ["O", "O", "O", "O", "O", "O", "O", "O", "O", "O", "O", "O", "In", "Al", "Al", "Al", "Ga", "Ga", "Ga", "Ga"], "cell": [[12.198, 0.0, 0.0], [0.0, 3.023, 0.0], [-1.366204, 0.0, 5.660529]], "positions": [[1.867096, 0.0, 0.68879], [8.031418, 1.5115, 0.458098], [5.515915, -0.0, 1.355763], [11.89913, 1.5115, 1.498425], [9.630907, 0.0, 2.604266], [3.295677, 1.5115, 2.464456], [1.350199, 0.0, 3.173384], [7.525088, 1.5115, 3.349744], [5.011959, -0.0, 4.111228], [-0.936347, 1.5115, 4.26422], [9.135475, 0.0, 5.075965], [2.833535, 1.5115, 4.909884], [7.590187, -0.0, 1.801671], [1.50232, 1.5115, 1.818647], [3.157839, -0.0, 3.801649], [9.42045, 1.5115, 3.975803], [10.891062, 0.0, 1.214653], [4.519122, 1.5115, 1.051722], [0.061804, 0.0, 4.551078], [6.015123, 1.5115, 4.435842]]}}], "superlattice": {"thicknesses_A": {"β-Al₀.₂₅Ga₁.₇₅O₃": 14.0, "β-Al₀.₇₅In₀.₂₅GaO₃": 14.2}, "atoms_held": [1, 4, 7, 10, 13, 16, 19, 21, 23, 25, 26, 28, 31, 34, 37, 39, 41, 44, 46, 48, 51, 53, 54, 56, 58, 60, 63, 66, 69, 72, 75, 78, 80, 82, 85, 88, 91, 93, 95, 98], "structure_before_relaxing_A": {"symbols": ["O", "O", "O", "O", "O", "O", "O", "O", "O", "O", "O", "O", "O", "O", "O", "O", "O", "O", "O", "O", "O", "O", "O", "O", "O", "O", "O", "O", "O", "O", "Al", "Al", "Al", "Ga", "Ga", "Ga", "Ga", "Ga", "Ga", "Ga", "Ga", "Ga", "Ga", "Ga", "Ga", "Ga", "Ga", "Ga", "Ga", "Ga", "O", "O", "O", "O", "O", "O", "O", "O", "O", "O", "O", "O", "O", "O", "O", "O", "O", "O", "O", "O", "O", "O", "O", "O", "O", "O", "O", "O", "O", "O", "In", "In", "Al", "Al", "Al", "Al", "Al", "Al", "Al", "Al", "Ga", "Ga", "Ga", "Ga", "Ga", "Ga", "Ga", "Ga", "Ga", "Ga"], "cell": [[12.198, 0.0, 0.0], [0.0, 3.023, 0.0], [5.300855, 0.0, 28.191252]], "positions": [[1.8468, 0.0, 0.60522], [12.652146, 0.0, 6.221192], [11.259492, 0.0, 11.837164], [7.918745, 1.5115, 0.66678], [6.526091, 1.5115, 6.282752], [5.133437, 1.5115, 11.898724], [5.764301, 0.0, 1.457642], [4.371647, 0.0, 7.073614], [2.978993, 0.0, 12.689586], [11.782381, 1.5115, 1.432715], [10.389727, 1.5115, 7.048687], [8.997073, 1.5115, 12.664659], [9.418602, 0.0, 2.414952], [8.025948, 0.0, 8.030924], [6.633294, 0.0, 13.646896], [3.397301, 1.5115, 2.453494], [2.004647, 1.5115, 8.069466], [12.809993, 1.5115, 13.685438], [1.335237, 0.0, 3.164698], [12.140583, 0.0, 8.78067], [7.413583, 1.5115, 3.123184], [6.020929, 1.5115, 8.739156], [5.131485, 0.0, 4.188862], [3.738831, 0.0, 9.804834], [11.184827, 1.5115, 4.158635], [9.792173, 1.5115, 9.774607], [8.913346, 0.0, 4.986986], [7.520692, 0.0, 10.602958], [2.871451, 1.5115, 5.023259], [13.676797, 1.5115, 10.639231], [7.596848, 0.0, 1.773062], [6.204194, 0.0, 7.389034], [4.81154, 0.0, 13.005006], [1.50402, 1.5115, 1.763857], [12.309366, 1.5115, 7.379829], [10.916712, 1.5115, 12.995801], [3.229262, 0.0, 3.862202], [1.836608, 0.0, 9.478174], [9.281853, 1.5115, 3.82525], [7.889199, 1.5115, 9.441222], [10.782343, 0.0, 1.141464], [9.389689, 0.0, 6.757436], [7.997035, 0.0, 12.373408], [4.758623, 1.5115, 1.17413], [3.365969, 1.5115, 6.790102], [14.171315, 1.5115, 12.406074], [12.187527, 0.0, 4.452689], [10.794873, 0.0, 10.068661], [6.130927, 1.5115, 4.490641], [4.738273, 1.5115, 10.106613], [9.900359, 0.0, 17.558985], [8.534155, 0.0, 23.219514], [3.866681, 1.5115, 17.328293], [14.698477, 1.5115, 22.988822], [13.549178, 0.0, 18.225958], [12.182974, 0.0, 23.886487], [7.734393, 1.5115, 18.36862], [6.368189, 1.5115, 24.029149], [5.46617, 0.0, 19.474461], [16.297966, 0.0, 25.13499], [11.32894, 1.5115, 19.334651], [9.962736, 1.5115, 24.99518], [10.749666, 0.0, 14.38305], [9.383462, 0.0, 20.043579], [8.017258, 0.0, 25.704108], [4.726555, 1.5115, 14.55941], [15.558351, 1.5115, 20.219939], [14.192147, 1.5115, 25.880468], [14.411426, 0.0, 15.320894], [13.045222, 0.0, 20.981423], [11.679018, 0.0, 26.641952], [8.46312, 1.5115, 15.473886], [7.096916, 1.5115, 21.134415], [5.730712, 1.5115, 26.794944], [6.336942, 0.0, 16.285631], [4.970738, 0.0, 21.94616], [15.802534, 0.0, 27.606689], [12.233002, 1.5115, 16.11955], [10.866798, 1.5115, 21.780079], [9.500594, 1.5115, 27.440608], [15.62345, 0.0, 18.671866], [14.257246, 0.0, 24.332395], [9.535583, 1.5115, 18.688842], [8.169379, 1.5115, 24.349371], [12.557306, 0.0, 15.011315], [11.191102, 0.0, 20.671844], [9.824898, 0.0, 26.332373], [6.621917, 1.5115, 15.185469], [5.255713, 1.5115, 20.845998], [16.087509, 1.5115, 26.506527], [6.726325, 0.0, 18.084848], [5.360121, 0.0, 23.745377], [12.552385, 1.5115, 17.921917], [11.186181, 1.5115, 23.582446], [9.461271, 0.0, 15.760744], [8.095067, 0.0, 21.421273], [6.728863, 0.0, 27.081802], [3.21659, 1.5115, 15.645508], [14.048386, 1.5115, 21.306037], [12.682182, 1.5115, 26.966566]]}, "structure_after_relaxing_A": {"symbols": ["O", "O", "O", "O", "O", "O", "O", "O", "O", "O", "O", "O", "O", "O", "O", "O", "O", "O", "O", "O", "O", "O", "O", "O", "O", "O", "O", "O", "O", "O", "Al", "Al", "Al", "Ga", "Ga", "Ga", "Ga", "Ga", "Ga", "Ga", "Ga", "Ga", "Ga", "Ga", "Ga", "Ga", "Ga", "Ga", "Ga", "Ga", "O", "O", "O", "O", "O", "O", "O", "O", "O", "O", "O", "O", "O", "O", "O", "O", "O", "O", "O", "O", "O", "O", "O", "O", "O", "O", "O", "O", "O", "O", "In", "In", "Al", "Al", "Al", "Al", "Al", "Al", "Al", "Al", "Ga", "Ga", "Ga", "Ga", "Ga", "Ga", "Ga", "Ga", "Ga", "Ga"], "cell": [[12.198, 0.0, 0.0], [0.0, 3.023, 0.0], [5.300855, 0.0, 28.191252]], "positions": [[1.875415, 0.0, 0.600583], [12.652146, 0.0, 6.221192], [11.252986, 0.0, 11.847351], [7.869457, 1.5115, 0.657317], [6.526091, 1.5115, 6.282752], [5.171295, 1.5115, 11.92001], [5.734595, 0.0, 1.417291], [4.371647, 0.0, 7.073614], [3.014482, 0.0, 12.720141], [11.79478, 1.5115, 1.469112], [10.389727, 1.5115, 7.048687], [8.992199, 1.5115, 12.675164], [9.406654, 0.0, 2.397291], [8.025948, 0.0, 8.030924], [6.668378, 0.0, 13.740015], [3.402578, 1.5115, 2.438612], [2.004647, 1.5115, 8.069466], [12.81348, 1.5115, 13.698725], [1.341908, 0.0, 3.169016], [12.140583, 0.0, 8.78067], [7.404174, 1.5115, 3.11568], [6.020929, 1.5115, 8.739156], [5.134797, 0.0, 4.183574], [3.738831, 0.0, 9.804834], [11.179868, 1.5115, 4.164875], [9.792173, 1.5115, 9.774607], [8.913346, 0.0, 4.986986], [7.52448, 0.0, 10.617607], [2.871451, 1.5115, 5.023259], [13.692259, 1.5115, 10.652311], [7.567789, 0.0, 1.773574], [6.204194, 0.0, 7.389034], [4.86816, 0.0, 13.044409], [1.512759, 1.5115, 1.762292], [12.309366, 1.5115, 7.379829], [10.903196, 1.5115, 13.00858], [3.233045, 0.0, 3.856344], [1.836608, 0.0, 9.478174], [9.280161, 1.5115, 3.818302], [7.889199, 1.5115, 9.441222], [10.801424, 0.0, 1.146882], [9.389689, 0.0, 6.757436], [7.985583, 0.0, 12.403293], [4.724015, 1.5115, 1.109864], [3.365969, 1.5115, 6.790102], [14.186839, 1.5115, 12.420752], [12.187527, 0.0, 4.452689], [10.792721, 0.0, 10.07608], [6.130927, 1.5115, 4.490641], [4.744474, 1.5115, 10.123003], [9.87485, 0.0, 17.543004], [8.534155, 0.0, 23.219514], [3.899809, 1.5115, 17.319975], [14.698477, 1.5115, 22.988822], [13.549178, 0.0, 18.225958], [12.175845, 0.0, 23.875549], [7.734393, 1.5115, 18.36862], [6.376641, 1.5115, 24.045961], [5.46617, 0.0, 19.474461], [16.278427, 0.0, 25.108996], [11.32894, 1.5115, 19.334651], [9.981168, 1.5115, 25.016236], [10.771348, 0.0, 14.421147], [9.383462, 0.0, 20.043579], [8.048989, 0.0, 25.723828], [4.708515, 1.5115, 14.405161], [15.558351, 1.5115, 20.219939], [14.174566, 1.5115, 25.901271], [14.446358, 0.0, 15.372042], [13.045222, 0.0, 20.981423], [11.74045, 0.0, 26.669591], [8.411703, 1.5115, 15.414136], [7.096916, 1.5115, 21.134415], [5.691895, 1.5115, 26.765464], [6.299069, 0.0, 16.252898], [4.970738, 0.0, 21.94616], [15.739363, 0.0, 27.550978], [12.247106, 1.5115, 16.128544], [10.866798, 1.5115, 21.780079], [9.607033, 1.5115, 27.50239], [15.62345, 0.0, 18.671866], [14.227907, 0.0, 24.337158], [9.535583, 1.5115, 18.688842], [8.190948, 1.5115, 24.357852], [12.60216, 0.0, 15.039753], [11.191102, 0.0, 20.671844], [9.8776, 0.0, 26.376603], [6.544715, 1.5115, 15.131421], [5.255713, 1.5115, 20.845998], [16.054578, 1.5115, 26.461615], [6.715893, 0.0, 18.063732], [5.360121, 0.0, 23.745377], [12.560043, 1.5115, 17.925031], [11.186181, 1.5115, 23.582446], [9.419281, 0.0, 15.746847], [8.095067, 0.0, 21.421273], [6.698549, 0.0, 27.019543], [3.27976, 1.5115, 15.612244], [14.048386, 1.5115, 21.306037], [12.718311, 1.5115, 27.080142]]}}, "run_times": ["r²SCAN relaxation of a strained layer in the DFT code, 2 runs (20 atoms): 27 to 59 s each on 16 vCPUs (AMD EPYC).", "r²SCAN bands and permittivity of a strained layer in the DFT code, 2 runs (20 atoms): 78 to 87 s each on 16 vCPUs (AMD EPYC).", "r²SCAN, HSE06, dielectric-dependent hybrid and spin–orbit levels of a strained layer in the DFT code, 2 runs (20 atoms): 97 to 147 s each on 16 vCPUs (AMD EPYC, Intel Xeon).", "r²SCAN relaxation of the superlattice (100 atoms): 160 s on 16 vCPUs (Intel Xeon)."]}